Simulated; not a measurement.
{"subject": "a clean grain boundary", "material": "Ag (fcc)", "boundary": "Σ51 (117)[1-10] symmetric tilt boundary", "method": "Plane-wave PAW DFT in our DFT code, at 0 K, without vibrations or spin–orbit coupling. The cell is a periodic bicrystal of 42 atoms, with two equivalent boundaries about 12 Å apart. r²SCAN relaxed its atoms (to 0.01 eV/Å, from a shaken start in place of the program's test for saddles) and its third vector, with the other two held at r²SCAN's bulk lattice. The boundary's energy is the bicrystal's excess over the perfect crystal, on the same k-points in the plane. The work of separation is the energy to part one boundary into two faces in the same repeat, so it has no plastic work and no larger reconstruction. The faces are as the cut leaves them, and may keep part of the boundary. r²SCAN relaxed the faces on a coarser mesh, and their energy is on the bicrystal's. The values in PBEsol and RPBE are single points on r²SCAN's structures, scaled evenly to each method's own bulk volume. The bicrystal's mesh has 126 k-points, a Gaussian smearing of 0.15 eV is extrapolated to none, and the smooth cutoff's middle is 450 eV in r²SCAN, 450 eV in PBEsol and 450 eV in RPBE. The search for lower electronic states was on for these energies.", "search": "Potentials only proposed the structures. 2,450 trials, many with annealing, varied the grains' slide and the boundary's number of atoms, in repeats of up to 2 coincidence cells. Most ran on the learned potential NEP89, and the learned potential PET-MAD ranked the best. The first two searches, which were independent, ended on the same energy. r²SCAN relaxed 3 candidates, and this is the lowest that ended soundly, or the simplest within 0.003 J/m² plus 0.7% of it. The cut is the weakest that the potential found among 23 flat and wavy ones, with the two weakest compared in r²SCAN.", "lab_check": "This sort missed its lab check, of clean boundaries in metals. The median of three of our higher-energy boundaries stood for a polycrystal. The energies were measured hot, and ours are at 0 K. Works of separation are unchecked.", "our_tests": "These are of samples from all our crystals. Of 62 boundaries searched again, about three times as long and from other seeds, 4 fell by 3 to 5% in energy and no other by over 1%. In 30, grains 1.7 times as thick changed the energy by 1.3% on average (at most 6.5%), and the excess volume by 0.03 Å (10% of its mean). Relaxing 13 again, with no symmetry and the program's own tolerances and test for saddles, left 12 within 0.5%, while one grain of the other transformed. On six, VASP's r²SCAN was within 3% of our DFT code's in the work of separation, and in the energy within 4%, or 0.003 J/m² for a twin of 0.02.", "geometry": {"relation": "The upper grain is the lower one turned by 180° about the boundary's normal.", "disorientation_deg": 22.8, "lower_grain's_directions": {"x": "[1-10]", "y": "[77-2]"}, "r²SCAN_lattice_constants_A": [4.105, 4.105, 4.105], "in_series": ["symmetric tilt about [1-10], at 22.8° (the tilt angle, which is 0° on (001))"]}, "boundary_energy_J_m2": {"r²SCAN": 0.443, "PBEsol": 0.531, "RPBE": 0.35}, "work_of_separation_J_m2": {"r²SCAN": 1.8, "PBEsol": 1.97, "RPBE": 1.07}, "agreement": "The methods agree on the sign of the boundary's energy, and span 41% of r²SCAN's value. The methods agree on the sign of the work of separation, and span 50% of r²SCAN's value.", "r²SCAN_plain_faces": {"about": "r²SCAN relaxed the perfect crystal's slab, 14 Å thick or more and in its smallest repeat, at the flat cut on this plane that the potential found weakest. Where the grains' planes differ, it's the mean of their two slabs. The work to those faces is the work of that cleaving less the boundary's energy.", "work_of_cleaving_the_perfect_crystal_J_m2": 2.13, "work_of_separation_to_those_faces_J_m2": 1.69}, "r²SCAN_form": {"about": "A bond joins atoms within 3.5 Å. An atom is disturbed if its nearest shells, of twelve or more atoms, lie, as a root mean square, over a tenth of the shortest bond from their places in either grain. A hole's radius is the distance from its middle to the nearest nucleus. Counts are for one boundary.", "excess_volume_A3_per_A2": 0.3, "repeat_in_coincidence_cells": 1, "repeat's_area_A2": 30.1, "the_boundary's_plane_is": "no mirror or glide plane", "disturbed_atoms_per_nm2": 43.2, "net_bonds_missing_per_nm2": 6.6, "bonds_cut_in_separation_per_nm2": 43.2, "shortest_distances_A": {"bicrystal": {"Ag–Ag": 2.73}, "bulk": {"Ag–Ag": 2.9}}, "roomiest_hole's_radius_A": {"bicrystal": 2.23, "bulk": 2.05}}, "r²SCAN_sites": {"about": "The 12 most disturbed of the boundary's unlike sites, and then the bulk's.", "columns": ["element", "height_over_the_boundary_A", "in_each_repeat", "bonds", "shortest_bond_A", "mean_bond_A", "voronoi_volume_A3", "bader_charge_e"], "rows": [["Ag", -1.19, 1, 13, 2.9, 3.09, 20.4, 0.03], ["Ag", 1.02, 1, 11, 2.75, 2.92, 18.5, 0.01], ["Ag", 0.26, 1, 11, 2.73, 2.89, 17.6, -0.01], ["Ag", 0.81, 1, 12, 2.8, 2.91, 17.4, -0.01], ["Ag", 2.03, 1, 12, 2.75, 2.91, 17.0, -0.02], ["Ag", -1.37, 1, 12, 2.75, 2.94, 17.8, 0.0], ["Ag", -2.46, 1, 12, 2.73, 2.94, 17.7, 0.0], ["Ag", -0.83, 1, 12, 2.83, 2.91, 17.3, -0.01], ["Ag", 3.15, 1, 11, 2.8, 2.88, 17.7, 0.0], ["Ag", 3.82, 1, 11, 2.81, 2.86, 17.3, 0.0], ["Ag", -4.1, 1, 11, 2.75, 2.89, 17.8, -0.01], ["Ag", -3.58, 1, 11, 2.75, 2.89, 17.9, -0.01], ["Ag", "bulk", null, 12, 2.9, 2.9, 17.3, 0.0]]}, "r²SCAN_other_forms": [{"repeat_in_coincidence_cells": 1, "boundary_energy_J_m2": 0.461, "excess_volume_A3_per_A2": 0.26}, {"repeat_in_coincidence_cells": 1, "boundary_energy_J_m2": 0.5, "excess_volume_A3_per_A2": 0.22}], "r²SCAN_structure": {"about": "The relaxed bicrystal, in Cartesian Å. One boundary lies at z = 12.37, and the other at about 0.", "cell": [[2.903, 0.0, 0.0], [1.451, 10.365, 0.0], [0.0, 0.0, 24.738]], "atoms": ["Ag 0.73 1.21 0.26", "Ag 3.63 5.21 0.81", "Ag 2.18 7.81 1.02", "Ag 3.63 10.05 2.03", "Ag 2.18 2.90 2.21", "Ag 2.18 5.73 3.15", "Ag 2.18 8.45 3.82", "Ag 0.73 1.04 4.10", "Ag 0.73 3.80 4.69", "Ag 3.63 6.64 5.47", "Ag 3.63 9.58 5.99", "Ag 2.18 2.01 6.44", "Ag 2.18 4.79 7.07", "Ag 2.18 7.72 7.70", "Ag 0.73 0.25 8.27", "Ag 0.73 2.95 8.79", "Ag 3.63 5.83 9.34", "Ag 3.63 8.87 9.91", "Ag 2.18 3.91 11.00", "Ag 0.73 1.07 11.18", "Ag 2.18 6.95 11.54", "Ag 3.63 9.15 12.63", "Ag 0.73 5.16 13.18", "Ag 2.18 2.56 13.39", "Ag 0.73 0.31 14.40", "Ag 2.18 7.46 14.58", "Ag 2.18 4.64 15.52", "Ag 2.18 1.91 16.19", "Ag 3.63 9.33 16.47", "Ag 3.63 6.56 17.05", "Ag 0.73 3.72 17.84", "Ag 0.73 0.78 18.36", "Ag 2.18 8.36 18.81", "Ag 2.18 5.58 19.44", "Ag 2.18 2.64 20.07", "Ag 3.63 10.11 20.63", "Ag 3.63 7.41 21.16", "Ag 0.73 4.53 21.71", "Ag 0.73 1.50 22.28", "Ag 2.18 6.45 23.37", "Ag 3.63 9.30 23.54", "Ag 2.18 3.41 23.91"]}, "run_times": ["search for the boundary's low forms, on the learned potential NEP89 (in LAMMPS) and the learned potential PET-MAD, 2 runs: 244 to 260 s each on 16 vCPUs (AMD EPYC, Intel Xeon).", "r²SCAN relaxation of the bulk, in our DFT code (1 atoms): 17 s on 16 vCPUs (AMD EPYC).", "r²SCAN relaxation of one form of the boundary, with single points of it and of the perfect crystal, in our DFT code, 3 runs (42 to 48 atoms): 96 to 599 s each on 16 vCPUs (AMD EPYC, Intel Xeon).", "r²SCAN single points of the bicrystal and the perfect crystal, in our DFT code, 3 runs (24 to 42 atoms): 605 to 1,563 s each on 16 vCPUs (Intel Xeon 6975P-C, Intel Xeon Platinum 8488C).", "search for the weakest cut, on the learned potential PET-MAD (42 atoms): 32 s on 16 vCPUs (AMD EPYC).", "r²SCAN relaxation and single point of the cleaved cell, in our DFT code, 3 runs (25 to 42 atoms): 162 to 395 s each on 16 vCPUs (AMD EPYC).", "PBEsol relaxation of the bulk, in our DFT code (1 atoms): 20 s on 16 vCPUs (AMD EPYC).", "PBEsol single points of the bicrystal and the perfect crystal, in our DFT code (42 atoms): 289 s on 16 vCPUs (Intel Xeon 6975P-C).", "PBEsol single point of the cleaved cell, in our DFT code (42 atoms): 247 s on 16 vCPUs (Intel Xeon).", "RPBE relaxation of the bulk, in our DFT code (1 atoms): 13 s on 16 vCPUs (AMD EPYC).", "RPBE single points of the bicrystal and the perfect crystal, in our DFT code (42 atoms): 310 s on 16 vCPUs (Intel Xeon 6975P-C).", "RPBE single point of the cleaved cell, in our DFT code (42 atoms): 529 s on 16 vCPUs (Intel Xeon).", "search for the perfect crystal's weakest flat cut, on the learned potential PET-MAD (25 atoms): 29 s on 8 vCPUs (AMD EPYC)."]}